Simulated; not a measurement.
{"material": "amorphous SiO₂/largely crystalline HfO₂ with an oxide layer of 75% Lu and 25% Ge", "family": "dipole layers between amorphous silica and largely crystalline hafnia", "design": {"dopant": "Ge", "codopant": "Lu", "share": 75}, "added_cations_1e14_per_cm2": {"Ge": 1.81, "Lu": 5.44}, "method": "Learned potentials made this structure. NEP89 quenched the two films, and PET-MAD relaxed them, and then, with every mass set to 25 u, melted the middle of the stack at 5000 K, held it at 3200 K for 4.5 ps, cooled it to 1400 K in 9 ps and then to 100 K, and relaxed it. r²SCAN at 500 eV (PAW, Γ point, dipole correction) then relaxed it for up to 12 steps, towards 0.12 eV/Å. Atoms tagged 0 stayed where the potentials put them, and those tagged 2 moved as one body. The undoped stacks' and crystalline oxides' values were calculated beforehand in the DFT code, with the same PAW files. A threshold shift is the vacuum step of a blank, which is the same stack with a layer of HfO₂, less this stack's.", "check_against_measurements": "This method missed its check: for six elements, differences between mean shifts were 0.32 V off, where 0.25 was allowed and predicting no change gives 0.44. That supports a large change's direction, and not its size. The other quantities are unchecked. No measured shift was compared for Ge. No measured shift was compared for Lu.", "limits": "There is no silicon channel, gate metal or fixed charge, and the layer was put at the interface by hand. The potentials have no explicit long-range electrostatics. PET-MAD's energies favour large dipoles more than r²SCAN's do, so it probably exaggerates differences between layers. The slab's free faces can set its gap. The melt's height is fixed by an assumed volume for each oxide, which the added thickness mostly repeats.", "note": "This is one small glass. Its step scatters from glass to glass by 0.6 to 1.2 V, depending on the layer, so only the mean of many is a prediction. A state's shares are as the DFT code divides it among the atoms, and another division would give other shares.", "zero_of_the_shifts": "The blank only adds HfO₂ to HfO₂, which should shift nothing, yet its vacuum step lies 0.26 ± 0.05 V from that of the stack with no layer, for an unknown cause. So the zero of these shifts is unsure by about that much, and those from the blank were mostly more negative than the measured ones. This layer's mean shift is negative from the blank and positive from the stack with no layer, so the calculation doesn't show which way it moves a threshold.", "threshold_shift_of_all_cells_V": {"mean": -0.256, "standard_error": 0.082, "cells": 127, "mean_from_the_stack_with_no_layer": 0.015}, "r2SCAN": {"vacuum_step_hafnia_less_silica_eV": -0.645, "slab_gap_eV": 4.12, "highest_filled_state_shares": {"Si": 0.01, "O": 0.93, "Hf": 0.05, "Ge": 0.0, "Lu": 0.01}, "lowest_empty_state_shares": {"Si": 0.01, "O": 0.47, "Hf": 0.51, "Ge": 0.01, "Lu": 0.01}, "threshold_shift_V": -0.895, "largest_force_left_eV_per_angstrom": 0.093, "dopants": {"Ge": {"effective_coordination_number": 4.23, "oxygen_bond_angstrom": 1.796, "share_of_its_oxygens_on_Si": 0.22, "share_of_its_oxygens_on_Hf": 0.67}, "Lu": {"effective_coordination_number": 5.71, "oxygen_bond_angstrom": 2.242, "share_of_its_oxygens_on_Si": 0.46, "share_of_its_oxygens_on_Hf": 0.62}}, "Si_O_Si_bridges": 41, "oxygens_on_one_Si": 14, "O_O_bonds": 0}, "structure_from_the_learned_potentials": {"cell_angstrom": [10.5, 10.5, 30.0], "elements": "Si O Si O O O O Si Si Si O Si Si O O O O O Si O O O Si Si O O Si O O Si Si O Si O O O O O Si O O Si O O O O O Si Si O O O O Si Si O O O O O O Si Si O O O O Si O Si O O O Hf Hf O Hf Hf O Hf Hf O O O O O O O O O Hf Hf Hf O O O O O O O Hf Hf Hf Hf O O O O Hf O O O Hf O O Hf O O O O O Hf O O O O O Hf O O O O Hf O Hf Hf Hf Hf O O O O O Hf Ge Lu O Lu O O Lu Lu Lu O O O Lu O O O O O O Ge O", "tags": "111110010000110110011101010101100001001110000101001011000001110010111011222111211211211111222111121211121212111112122212112122121112111112111221111111111111111111111", "positions_angstrom": [[6.265, 6.557, 10.116], [0.464, 10.428, 12.608], [1.765, 2.773, 10.531], [5.746, 8.108, 13.343], [5.546, 2.297, 10.902], [4.228, 0.771, 6.406], [3.615, 0.023, 8.76], [0.337, 6.308, 10.543], [8.544, 1.323, 6.521], [1.654, 8.799, 7.026], [7.317, 7.693, 6.503], [6.32, 3.353, 6.558], [5.259, 8.799, 11.962], [7.71, 3.528, 10.026], [10.498, 6.438, 8.947], [5.902, 8.068, 10.608], [9.8, 5.081, 10.95], [3.289, 8.769, 6.857], [4.272, 9.977, 7.375], [4.059, 1.389, 13.098], [5.085, 5.6, 14.166], [8.262, 8.465, 12.93], [1.027, 1.058, 6.237], [6.624, 2.34, 9.631], [3.034, 5.487, 8.422], [7.264, 5.907, 11.237], [7.544, 6.204, 7.145], [0.079, 7.526, 11.56], [8.376, 9.32, 8.386], [5.17, 4.824, 15.613], [8.264, 4.609, 11.126], [3.107, 3.1, 7.532], [0.102, 6.146, 7.367], [7.594, 2.522, 5.973], [7.888, 10.376, 6.106], [0.558, 2.455, 11.605], [9.104, 5.886, 6.838], [1.35, 9.315, 8.567], [2.19, 2.941, 18.217], [9.854, 0.22, 10.24], [1.97, 6.039, 10.75], [2.081, 4.222, 8.067], [1.308, 1.248, 7.842], [0.946, 4.78, 7.06], [2.177, 1.953, 5.459], [3.083, 3.753, 10.749], [8.712, 1.345, 8.166], [5.46, 1.421, 12.306], [7.343, 9.203, 7.106], [6.665, 4.953, 6.565], [8.076, 4.0, 12.618], [1.139, 9.95, 5.979], [9.241, 2.461, 14.392], [3.272, 5.302, 10.087], [8.544, 0.18, 9.29], [5.803, 9.532, 7.497], [6.145, 2.661, 8.036], [0.892, 7.412, 6.717], [7.179, 6.339, 8.724], [7.288, 6.488, 20.271], [1.162, 3.558, 9.25], [10.23, 1.003, 11.642], [2.012, 0.276, 8.954], [4.918, 3.121, 5.721], [4.932, 3.225, 15.567], [10.025, 1.533, 5.877], [2.085, 1.156, 10.314], [8.215, 2.5, 13.217], [4.818, 5.767, 10.247], [3.613, 2.255, 6.232], [3.663, 8.905, 12.057], [7.158, 0.795, 9.868], [2.034, 9.688, 22.692], [9.04, 8.017, 23.823], [0.3, 5.58, 22.214], [6.921, 9.314, 20.269], [9.037, 2.677, 21.623], [10.183, 8.35, 13.329], [9.049, 4.59, 22.72], [3.759, 0.627, 19.318], [5.577, 7.936, 20.158], [7.29, 6.772, 23.951], [5.55, 0.059, 15.205], [7.288, 3.658, 21.242], [5.538, 1.624, 23.397], [0.218, 6.377, 20.246], [9.09, 9.652, 19.089], [7.245, 8.294, 15.626], [0.417, 8.916, 20.446], [7.416, 1.17, 21.427], [3.781, 0.289, 23.23], [7.282, 0.288, 23.241], [5.537, 8.025, 23.816], [3.952, 9.148, 20.214], [3.81, 3.655, 21.19], [0.125, 10.317, 17.28], [2.363, 0.621, 15.332], [3.792, 9.211, 24.533], [1.605, 8.552, 14.24], [9.04, 1.62, 23.413], [9.412, 3.351, 17.889], [4.19, 1.378, 15.828], [0.288, 0.205, 19.446], [3.8, 5.583, 22.213], [3.733, 6.427, 20.254], [2.039, 1.624, 23.395], [2.076, 9.889, 18.83], [2.029, 7.118, 22.016], [8.931, 9.052, 16.966], [3.71, 1.141, 21.389], [9.19, 1.817, 19.553], [4.363, 10.418, 17.483], [2.043, 2.716, 21.663], [5.55, 4.597, 22.71], [3.948, 5.595, 16.43], [0.279, 0.286, 23.24], [5.531, 7.117, 22.01], [3.79, 6.77, 23.953], [9.481, 6.709, 14.412], [0.286, 9.206, 24.541], [6.657, 5.375, 16.113], [7.425, 0.519, 19.358], [7.28, 9.21, 24.541], [1.568, 5.818, 15.053], [2.049, 4.594, 22.711], [0.29, 6.766, 23.96], [0.852, 2.638, 17.369], [7.305, 5.581, 22.212], [0.294, 3.658, 21.172], [9.779, 4.941, 16.697], [8.726, 1.928, 16.886], [5.539, 9.69, 22.681], [5.562, 9.001, 16.646], [0.14, 7.773, 16.611], [6.999, 5.809, 18.134], [9.205, 7.68, 20.032], [5.558, 2.659, 21.576], [2.036, 8.02, 23.821], [5.649, 7.61, 18.166], [7.939, 4.258, 18.751], [0.346, 1.072, 21.39], [9.043, 7.114, 22.015], [9.034, 9.684, 22.695], [2.212, 7.971, 20.057], [0.049, 6.177, 15.772], [3.264, 6.853, 14.483], [2.581, 7.243, 18.178], [1.956, 9.037, 16.672], [5.613, 1.505, 19.622], [2.385, 4.49, 18.553], [10.368, 1.281, 15.702], [7.288, 9.968, 14.018], [2.542, 10.257, 13.247], [2.007, 1.985, 19.593], [5.929, 10.331, 12.078], [3.843, 8.33, 15.813], [7.202, 6.721, 14.098], [9.285, 9.927, 15.024], [8.492, 7.33, 18.114], [3.484, 2.159, 17.662], [6.681, 1.883, 13.368], [5.209, 5.034, 18.626], [7.16, 10.104, 17.532], [3.635, 5.742, 18.275], [8.744, 1.372, 12.147]]}, "structure_after_r2SCAN": {"cell_angstrom": [10.5, 10.5, 30.0], "elements": "Si O Si O O O O Si Si Si O Si Si O O O O O Si O O O Si Si O O Si O O Si Si O Si O O O O O Si O O Si O O O O O Si Si O O O O Si Si O O O O O O Si Si O O O O Si O Si O O O Hf Hf O Hf Hf O Hf Hf O O O O O O O O O Hf Hf Hf O O O O O O O Hf Hf Hf Hf O O O O Hf O O O Hf O O Hf O O O O O Hf O O O O O Hf O O O O Hf O Hf Hf Hf Hf O O O O O Hf Ge Lu O Lu O O Lu Lu Lu O O O Lu O O O O O O Ge O", "tags": "111110010000110110011101010101100001001110000101001011000001110010111011222111211211211111222111121211121212111112122212112122121112111112111221111111111111111111111", "positions_angstrom": [[6.221, 6.601, 10.044], [0.308, 10.634, 12.664], [1.778, 2.788, 10.523], [5.585, 8.059, 12.959], [5.477, 2.334, 10.807], [4.228, 0.771, 6.406], [3.615, 0.023, 8.76], [0.315, 6.332, 10.535], [8.544, 1.323, 6.521], [1.654, 8.799, 7.026], [7.317, 7.693, 6.503], [6.32, 3.353, 6.558], [5.114, 8.841, 11.635], [7.665, 3.59, 9.998], [10.498, 6.438, 8.947], [5.84, 8.145, 10.312], [9.737, 5.135, 10.961], [3.289, 8.769, 6.857], [4.272, 9.977, 7.375], [3.954, 1.394, 12.97], [4.861, 5.456, 13.689], [8.158, 8.467, 12.511], [1.027, 1.058, 6.237], [6.62, 2.359, 9.611], [3.034, 5.487, 8.422], [7.199, 5.986, 11.213], [7.544, 6.204, 7.145], [0.076, 7.623, 11.423], [8.376, 9.32, 8.386], [4.978, 4.719, 15.157], [8.2, 4.67, 11.104], [3.107, 3.1, 7.532], [0.102, 6.146, 7.367], [7.594, 2.522, 5.973], [7.888, 10.376, 6.106], [0.554, 2.539, 11.565], [9.104, 5.886, 6.838], [1.35, 9.315, 8.567], [2.01, 2.824, 17.737], [9.861, 0.258, 10.228], [1.948, 6.021, 10.77], [2.081, 4.222, 8.067], [1.308, 1.248, 7.842], [0.946, 4.78, 7.06], [2.177, 1.953, 5.459], [3.09, 3.763, 10.74], [8.712, 1.345, 8.166], [5.363, 1.434, 12.18], [7.343, 9.203, 7.106], [6.665, 4.953, 6.565], [7.889, 4.096, 12.6], [1.139, 9.95, 5.979], [9.168, 2.508, 14.257], [3.257, 5.313, 10.087], [8.544, 0.18, 9.29], [5.803, 9.532, 7.497], [6.145, 2.661, 8.036], [0.892, 7.412, 6.717], [7.179, 6.339, 8.724], [7.153, 6.298, 19.765], [1.167, 3.552, 9.235], [10.157, 1.141, 11.593], [2.012, 0.276, 8.954], [4.918, 3.121, 5.721], [4.831, 3.12, 15.162], [10.025, 1.533, 5.877], [2.081, 1.156, 10.323], [8.094, 2.565, 13.127], [4.794, 5.794, 10.246], [3.613, 2.255, 6.232], [3.528, 8.967, 11.59], [7.155, 0.815, 9.843], [1.898, 9.541, 22.201], [8.904, 7.869, 23.331], [0.165, 5.433, 21.722], [6.823, 9.178, 19.805], [8.902, 2.542, 21.151], [9.972, 8.267, 13.225], [8.914, 4.443, 22.228], [3.625, 0.537, 18.825], [5.487, 7.809, 19.682], [7.155, 6.624, 23.459], [5.39, -0.084, 14.795], [7.158, 3.526, 20.747], [5.402, 1.477, 22.905], [0.016, 6.165, 19.766], [8.951, 9.551, 18.631], [7.105, 8.188, 15.199], [0.288, 8.738, 19.934], [7.276, 1.038, 20.941], [3.645, 0.142, 22.738], [7.146, 0.141, 22.749], [5.402, 7.878, 23.324], [3.873, 9.022, 19.749], [3.682, 3.52, 20.698], [0.047, 10.109, 16.839], [2.215, 0.502, 14.968], [3.657, 9.064, 24.041], [1.516, 8.464, 13.881], [8.905, 1.473, 22.921], [9.152, 3.061, 17.361], [4.062, 1.276, 15.371], [0.166, 0.062, 18.976], [3.665, 5.436, 21.721], [3.586, 6.281, 19.752], [1.904, 1.477, 22.903], [1.968, 9.776, 18.43], [1.893, 6.97, 21.524], [8.742, 8.928, 16.58], [3.571, 1.006, 20.902], [9.074, 1.72, 19.106], [4.189, 10.262, 17.028], [1.917, 2.578, 21.184], [5.415, 4.45, 22.218], [3.72, 5.455, 15.952], [0.144, 0.139, 22.748], [5.395, 6.97, 21.518], [3.654, 6.622, 23.462], [9.221, 6.524, 13.997], [0.15, 9.059, 24.049], [6.456, 5.319, 15.617], [7.302, 0.41, 18.869], [7.144, 9.062, 24.05], [1.295, 5.611, 14.568], [1.914, 4.447, 22.22], [0.155, 6.618, 23.468], [0.669, 2.492, 16.894], [7.17, 5.434, 21.721], [0.163, 3.502, 20.72], [9.507, 4.801, 16.315], [8.578, 1.475, 16.521], [5.404, 9.542, 22.189], [5.384, 8.838, 16.198], [-0.056, 7.629, 16.052], [6.86, 5.626, 17.658], [9.084, 7.523, 19.561], [5.432, 2.515, 21.085], [1.901, 7.873, 23.33], [5.513, 7.446, 17.703], [7.619, 3.932, 18.145], [0.221, 0.905, 20.902], [8.908, 6.966, 21.523], [8.898, 9.537, 22.204], [2.141, 7.891, 19.609], [-0.195, 5.971, 15.35], [3.015, 6.656, 14.064], [2.423, 7.143, 17.718], [1.838, 8.85, 16.266], [5.485, 1.382, 19.133], [2.199, 4.375, 18.063], [10.377, 1.04, 15.225], [7.157, 9.867, 13.679], [2.404, 10.171, 12.924], [1.853, 1.88, 19.114], [5.782, 10.36, 11.85], [3.693, 8.14, 15.358], [6.978, 6.561, 13.659], [9.163, 9.773, 14.63], [8.356, 7.192, 17.654], [3.319, 2.052, 17.189], [6.602, 1.849, 13.229], [5.048, 4.896, 18.098], [6.949, 9.903, 17.132], [3.466, 5.615, 17.82], [8.661, 1.608, 11.93]]}, "run_times": ["melt and quench of 2 cells with the learned potential PET-MAD, 64 runs (165 atoms): 2,014 to 6,081 s each on 4 vCPUs (AMD EPYC, Intel Xeon).", "r²SCAN relaxation, 128 runs (165 atoms): 111 to 1,196 s each on 16 vCPUs (AMD EPYC, Intel Xeon).", "HSE06 single point, 4 runs (165 atoms): 721 to 975 s each on 16 vCPUs (AMD EPYC, Intel Xeon)."]}